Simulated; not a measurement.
{"material": "GaN with Sc on 50% of the cation sites, with the dopants in quasi-random arrangement 2, stress-free", "wanted": "its permittivity, stiffness and piezoelectric constants", "series": ["GaN with 24 Sc on cation sites, in a cell of 48 formula units, stress-free: the dopants' arrangement changes", "GaN with n Sc on cation sites, in a cell of 48 formula units, with the dopants in quasi-random arrangement 2, stress-free: the number n changes"], "method": "Plane-wave PAW DFT in our DFT code, at 0 K, in a neutral periodic cell of 48 formula units, Ga24Sc24N48, with a smooth cutoff centred at 570 eV (510 in HSE06). Structures were searched with the learned potential PET-MAD, and relaxed on the forces of r²SCAN+rVV10. The cations are in one fixed quasi-random arrangement. The cell's a and c are relaxed, and it keeps its hexagonal shape. Values in r²SCAN, PBEsol, LDA and HSE06 are each relaxed again in that functional, on its own lattice. Gaps are between the last filled and the first empty level on four k-points that include Γ, after a search for lower electronic states. Optical permittivities and Born charges are by perturbation theory, on k-points that our DFT code refines. The ions' harmonic response, the stiffness and the Berry phases are by finite differences on a shifted 2×2×2 k-mesh, and in HSE06 on those four points.", "definitions": "Permittivities are relative and at fixed strain, stiffnesses are at fixed field, and piezoelectric constants are the proper ones. All are those of one domain, with no part from moving walls, hopping defects or a change of phase. Axis 3 is c, from a cation to the anion that it bonds along c, and the tensors are averaged about it. d33f = e33/C33 and e31f = e31 − e33·C13/C33 are a clamped film's, kt² = e33²/(e33² + ε₀·ε33·C33), and the sound speed is the longitudinal one at open circuit. The effective polar frequency is that at which one vibration with all the Born charges' strength would give the ions' part of the permittivity. The shifts are means along axis 3, for a field or a strain along it, and linearity is tested only there. Coordinations are Hoppe's effective ones.", "known_errors": ["Mean errors of r²SCAN+rVV10 against measurements at room temperature, with marks that were set beforehand: undoped wurtzites' stiffness, 5% on 15 values (mark 10%); undoped wurtzites' piezoelectric constants, 17% on 6 values (mark 20%); undoped wurtzites' static permittivity, 8% on 5 values (mark 15%); d33 in wurtzite alloys other than AlScN, 57% on 4 values (mark 30%), which misses; their gain in d33, 37% on 6 changes with doping (mark 50%); wurtzites' optical permittivity, 12% on 11 values (mark 10%) and 37% on 5 changes with doping (mark 50%), which misses.", "For GaN alone, the sizes were off by these amounts: static permittivity +0 to +1% (2 values); stiffness −2 to +5% (5 values); optical permittivity +1% (1 value).", "Most alloys' measured values are films' or resonators', and laboratories differ by up to about half, so that error may not all be the method's. Strained films, GaN's piezoelectric constants and hosts other than AlN, GaN and ZnO weren't checked against measurements.", "Against denser k-meshes, in three alloys, the semilocal permittivities, stiffnesses and e33 moved by 0.2% at most, and the shears' e by under 2%.", "In 8 polar cells VASP, along our DFT code's patterns of shifts, differed on average by 12.6% in the ions' part of ε33, 1.2% in e33 and 0.3% in C33.", "In 12 nitride alloys, the standard deviation between two or three quasi-random arrangements was 0 to 8% in e33, 1 to 12% in d33f and 0 to 5% in ε33."], "doubts": ["Some of these results are doubtful; see the notes after them."], "phases": {"wurtzite": {"static_permittivity_33": {"r²SCAN+rVV10": 16.0, "r²SCAN": 15.58, "PBEsol": 17.02, "LDA": 17.53, "HSE06": 14.89}, "static_permittivity_11": {"r²SCAN+rVV10": 11.06, "r²SCAN": 11.12, "PBEsol": 11.71, "LDA": 11.49, "HSE06": 10.64}, "optical_permittivity_33": {"r²SCAN+rVV10": 6.13, "r²SCAN": 6.1, "PBEsol": 6.72, "LDA": 6.69, "HSE06": 5.66}, "optical_permittivity_11": {"r²SCAN+rVV10": 5.89, "r²SCAN": 5.86, "PBEsol": 6.4, "LDA": 6.39, "HSE06": 5.45}, "e33_C_per_m2": {"r²SCAN+rVV10": 2.9, "r²SCAN": 2.61, "PBEsol": 2.94, "LDA": 3.37, "HSE06": 2.56}, "e31_C_per_m2": {"r²SCAN+rVV10": -0.68, "r²SCAN": -0.62, "PBEsol": -0.67, "LDA": -0.76, "HSE06": -0.62}, "e15_C_per_m2": {"r²SCAN+rVV10": -0.18, "r²SCAN": -0.17, "PBEsol": -0.18, "LDA": -0.19, "HSE06": -0.17}, "d33_pm_per_V": {"r²SCAN+rVV10": 58.6, "r²SCAN": 43.2, "PBEsol": 68.4, "LDA": 101.0, "HSE06": 39.4}, "d31_pm_per_V": {"r²SCAN+rVV10": -20.2, "r²SCAN": -15.2, "PBEsol": -23.5, "LDA": -33.8, "HSE06": -13.8}, "d15_pm_per_V": {"r²SCAN+rVV10": -2.1, "r²SCAN": -2.0, "PBEsol": -2.3, "LDA": -2.3, "HSE06": -2.0}, "d33f_pm_per_V": {"r²SCAN+rVV10": 20.52, "r²SCAN": 17.26, "PBEsol": 22.41, "LDA": 26.81, "HSE06": 16.38}, "e31f_C_per_m2": {"r²SCAN+rVV10": -3.41, "r²SCAN": -2.85, "PBEsol": -3.55, "LDA": -4.45, "HSE06": -2.75}, "thickness_coupling_kt2_percent": {"r²SCAN+rVV10": 29.6, "r²SCAN": 24.6, "PBEsol": 30.4, "LDA": 36.8, "HSE06": 24.2}, "C33_GPa": {"r²SCAN+rVV10": 141, "r²SCAN": 151, "PBEsol": 131, "LDA": 126, "HSE06": 157}, "C11_GPa": {"r²SCAN+rVV10": 266, "r²SCAN": 263, "PBEsol": 255, "LDA": 271, "HSE06": 270}, "C12_GPa": {"r²SCAN+rVV10": 153, "r²SCAN": 146, "PBEsol": 148, "LDA": 163, "HSE06": 146}, "C13_GPa": {"r²SCAN+rVV10": 133, "r²SCAN": 129, "PBEsol": 128, "LDA": 138, "HSE06": 130}, "C44_GPa": {"r²SCAN+rVV10": 84, "r²SCAN": 82, "PBEsol": 79, "LDA": 86, "HSE06": 85}, "sound_speed_along_c_km_per_s": {"r²SCAN+rVV10": 6.54, "r²SCAN": 6.57, "PBEsol": 6.32, "LDA": 6.41, "HSE06": 6.66}, "gap_eV": {"r²SCAN+rVV10": 3.03, "r²SCAN": 3.08, "PBEsol": 2.59, "LDA": 2.68, "HSE06": 3.85}, "lattice_constants_A": {"r²SCAN+rVV10": [3.385, 5.092], "r²SCAN": [3.384, 5.135], "PBEsol": [3.384, 5.079], "LDA": [3.365, 4.983], "HSE06": [3.38, 5.14]}, "what_explains_them_in_r²SCAN+rVV10": {"c_over_a": 1.504, "mean_u": 0.4004, "least_and_most_buckling_of_a_column_A": [0.4, 0.61], "volume_per_cation_site_A3": 25.26, "density_g_per_cm3": 4.69, "by_element": {"Sc": {"coordination": 4.0, "bond_A": 2.085, "bader_charge_e": 1.89, "born_charge_11_33_e": [3.06, 3.34], "shift_against_N_pm_per_MV_per_cm": 0.54, "shift_against_N_pm_per_percent_of_strain": 2.61}, "Ga": {"coordination": 4.0, "bond_A": 1.967, "bader_charge_e": 1.63, "born_charge_11_33_e": [2.77, 2.86], "shift_against_N_pm_per_MV_per_cm": 0.33, "shift_against_N_pm_per_percent_of_strain": 1.02}, "N": {"coordination": 3.9, "bond_A": 2.017, "bader_charge_e": -1.76, "born_charge_11_33_e": [-2.91, -3.1]}}, "largest_shear_stress_that_the_held_shape_leaves_GPa": 0.2, "effective_polar_frequency_11_33_per_cm": [538, 415], "ions'_part_of_the_permittivity_33": {"linear": 9.86, "between fields of ±1 MV/cm": 9.87}, "with_the_ions_clamped": {"e33_C_per_m2": -0.77, "C33_GPa": 313}, "ions'_part_of_e33_C_per_m2": {"linear": 3.67, "between strains of ±0.5%": 3.66}}}}, "changes": {"from": "GaN with Sc on 50% of the cation sites, stress-free", "the wurtzite phase's static permittivity along c": {"r²SCAN+rVV10": 0.4, "r²SCAN": 0.25, "PBEsol": 0.55, "LDA": 0.93, "HSE06": 0.2, "methods_agree_on_the_sign": "yes"}, "the wurtzite phase's e33, in C/m²": {"r²SCAN+rVV10": 0.15, "r²SCAN": 0.08, "PBEsol": 0.19, "LDA": 0.3, "HSE06": 0.06, "methods_agree_on_the_sign": "yes"}, "the wurtzite phase's d33 with its plane clamped, in pm/V": {"r²SCAN+rVV10": 2.12, "r²SCAN": 1.16, "PBEsol": 2.77, "LDA": 4.55, "HSE06": 0.81, "methods_agree_on_the_sign": "yes"}, "the wurtzite phase's thickness coupling kt², in %": {"r²SCAN+rVV10": 2.8, "r²SCAN": 1.5, "PBEsol": 3.4, "LDA": 5.0, "HSE06": 1.2, "methods_agree_on_the_sign": "yes"}, "the wurtzite phase's C33, in GPa": {"r²SCAN+rVV10": -9, "r²SCAN": -6, "PBEsol": -9, "LDA": -12, "HSE06": -4, "methods_agree_on_the_sign": "yes"}}, "r²SCAN+rVV10_structure_of_the_wurtzite_phase": {"cell_A": [[10.155, 0.0, 0.0], [0.0, 11.726, 0.0], [0.0, 0.0, 10.184]], "fractional_positions": {"Sc": "0.0056 0.0033 0.9959; 0.0085 0.1703 0.7372; 0.9997 0.4962 0.9881; 0.0092 0.6629 0.2450; 0.0060 0.6691 0.7456; 0.3289 0.9997 0.9966; 0.4993 0.2523 0.9860; 0.3295 0.1745 0.2428; 0.4946 0.4241 0.2530; 0.3257 0.0060 0.4988; 0.3240 0.5026 0.9955; 0.5025 0.7455 0.9985; 0.4953 0.9115 0.2467; 0.4910 0.7408 0.4938; 0.4995 0.9173 0.7473; 0.6669 0.1745 0.2468; 0.8395 0.4142 0.2480; 0.6687 0.0054 0.4894; 0.6694 0.1700 0.7439; 0.6701 0.4998 0.9928; 0.8409 0.9201 0.2399; 0.8370 0.7471 0.4844; 0.6694 0.6615 0.7371; 0.8345 0.9132 0.7522", "Ga": "0.1575 0.2534 0.0058; 0.0069 0.1673 0.2593; 0.1630 0.4184 0.2560; 0.0036 0.9979 0.5048; 0.1716 0.2561 0.5020; 0.1695 0.4139 0.7520; 0.1659 0.7534 0.0037; 0.1672 0.9174 0.2557; 0.0017 0.4951 0.5106; 0.1658 0.7470 0.5020; 0.1711 0.9145 0.7508; 0.4941 0.2584 0.5120; 0.3262 0.1734 0.7584; 0.4930 0.4193 0.7520; 0.3265 0.6637 0.2539; 0.3257 0.4992 0.5069; 0.3289 0.6685 0.7527; 0.6695 0.0002 0.0104; 0.8414 0.2418 0.0044; 0.8364 0.2554 0.5029; 0.8346 0.4091 0.7558; 0.8322 0.7487 0.0118; 0.6642 0.6573 0.2608; 0.6676 0.4889 0.5097", "N": "0.0166 0.0084 0.1986; 0.1558 0.2596 0.1979; 0.0050 0.1675 0.4561; 0.1638 0.4164 0.4496; 0.0101 0.9939 0.6999; 0.1790 0.2590 0.6914; 0.0031 0.1734 0.9410; 0.1651 0.4069 0.9402; 0.0085 0.4957 0.1910; 0.1775 0.7586 0.1952; 0.0099 0.6556 0.4545; 0.1578 0.9093 0.4472; 0.0005 0.4911 0.7071; 0.1781 0.7559 0.6917; 0.9986 0.6763 0.9562; 0.1663 0.9077 0.9404; 0.3251 0.0002 0.2044; 0.4988 0.2588 0.1877; 0.3350 0.1803 0.4481; 0.4951 0.4195 0.4604; 0.3271 0.0101 0.7078; 0.4885 0.2554 0.7107; 0.3179 0.1724 0.9535; 0.4960 0.4238 0.9443; 0.3185 0.5042 0.1995; 0.4988 0.7343 0.2098; 0.3175 0.6572 0.4451; 0.4947 0.9152 0.4540; 0.3288 0.5036 0.7009; 0.4915 0.7436 0.7014; 0.3216 0.6736 0.9428; 0.5091 0.9200 0.9594; 0.6646 0.0023 0.2100; 0.8478 0.2417 0.1973; 0.6635 0.1839 0.4578; 0.8373 0.4172 0.4540; 0.6691 0.0006 0.6927; 0.8379 0.2560 0.6923; 0.6787 0.1595 0.9538; 0.8323 0.4005 0.9490; 0.6688 0.5026 0.1968; 0.8250 0.7419 0.2129; 0.6650 0.6498 0.4580; 0.8442 0.9237 0.4456; 0.6671 0.4842 0.7038; 0.8376 0.7487 0.6872; 0.6797 0.6709 0.9420; 0.8292 0.9127 0.9684"}}, "notes_on_the_results": {"doubts": ["The wurtzite phase's softest strain has a modulus of 46 GPa in r²SCAN+rVV10, 56 GPa in r²SCAN, 40 GPa in PBEsol, 31 GPa in LDA and 60 GPa in HSE06, so the constants d that involve it are uncertain.", "The methods disagree widely on the wurtzite phase's d33 with its plane clamped, in pm/V: from 16.38 to 26.81."]}, "run_times": ["one phase's search with PET-MAD, and its r²SCAN+rVV10 relaxations in our DFT code, 2 runs (96 atoms): 135 to 157 s each on 8 vCPUs (AMD EPYC).", "r²SCAN+rVV10 relaxations and responses to fields and strains, for 1 phase, in our DFT code (96 atoms): 139 s on one H200.", "the phases relaxed again in r²SCAN, in our DFT code, with steps from PET-MAD (96 atoms): 81 s on 8 vCPUs (AMD EPYC).", "r²SCAN relaxations and responses to fields and strains, for 1 phase, in our DFT code (96 atoms): 80 s on one H200.", "the phases relaxed again in PBEsol, in our DFT code, with steps from PET-MAD (96 atoms): 39 s on 8 vCPUs (AMD EPYC).", "PBEsol relaxations and responses to fields and strains, for 1 phase, in our DFT code (96 atoms): 66 s on one H200.", "the phases relaxed again in LDA, in our DFT code, with steps from PET-MAD (96 atoms): 78 s on 8 vCPUs (AMD EPYC).", "LDA relaxations and responses to fields and strains, for 1 phase, in our DFT code (96 atoms): 68 s on one H200.", "HSE06 relaxations and responses to fields and strains, for 1 phase, in our DFT code (96 atoms): 215 s on one H200."]}